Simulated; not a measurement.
{"formula": "Ca2SiN2", "space_group": "Cmce", "property": "band gap", "method": {"name": "HSE06, without phonons or spin–orbit coupling", "program": "dft", "known_error": "In our tests HSE06 closed several narrow gaps, of up to 0.3 eV, and an optical one of 0.75 eV. A zero can also be false where the real crystal has a lower symmetry."}, "notes": ["The calculation keeps the crystal's symmetry, so it could miss a gap that needs orbitals or charges to order, or atoms to pair."], "caution": "The crystal's structure or ground state is in some doubt; see the notes after the results.", "structure": {"cell": {"a": 4.98, "b": 10.715, "c": 11.341}, "sites": [["Ca", "8f", 0, 0.0496, 0.1399], ["Ca", "8f", 0, 0.1417, 0.562], ["Si", "8f", 0, 0.2355, 0.321], ["N", "8f", 0, 0.0783, 0.3579], ["N", "8f", 0, 0.1591, 0.9348]], "relaxed_in": "r²SCAN", "starting_structure": "a guess, made by putting other elements into a known structure and scaling its cell"}, "values": {"band_gap_eV": 0.0}, "ground_state": {"method": "r²SCAN", "program": "dft", "energy_above_hull_meV_per_atom": 64, "band_gap_eV": 0.0, "magnetic_order": "none"}, "notes_on_the_results": {"notes": ["The bands touch, cross or nearly do, so any gap is under 0.05 eV.", "The band edges aren't followed once the gap has closed, so how far the bands overlap or have crossed is unknown.", "The remaining notes are on the crystal's structure and ground state.", "The ground state's bands, in r²SCAN, touch or overlap only slightly, and that functional can close a real gap."]}, "run_times": {"this_property": ["HSE06 single point with band energies (20 atoms, 81 k-points, bands at 11 k-points): 60 s on 16 vCPUs (AMD EPYC)."]}}